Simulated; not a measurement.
{"formula": "Y2NbIr4Ge3", "space_group": "P-4m2", "property": "relaxed structure and formation energy", "method": {"name": "r²SCAN", "program": "dft", "known_error": "On alloys and other crystals with few anions or none in our tests, it missed measured formation enthalpies by 0.05 eV per atom and volumes by 1.5% on average. Its competing phases and elements may have used any of our builds. Put on one zero, their energies agreed within 0.13 meV per atom in nine of ten, but about one magnetic run in fifty ended in another state."}, "notes": ["A learned potential took the relaxation's first steps, and DFT finished it. No distortion of lower symmetry was looked for, except any that an order of spins or orbitals brings, so the crystal may be unstable against one.", "The values with spin–orbit coupling rest on a further run, with no atom moved. All the others leave it out.", "The hull is built from a list of measured and predicted phases of these elements, in the same method. Most of those were relaxed by a learned potential and then loosely by DFT, which in a few left the potential's cell as it was.", "In our tests the cohesive energies of 22 transition metals missed by 0.4 eV per atom on average, and a compound carries its elements' errors in proportion.", "The states at the Fermi level are averaged over about 0.1 eV.", "A label such as Ir1 counts that element's sites, in the structure's order.", "Our list of phases has no other structure of this formula, so none was compared."], "structure": {"cell": {"a": 4.118, "c": 10.688}, "sites": [["Y", "2g", 0, 0.5, 0.2658], ["Nb", "1a", 0, 0, 0], ["Ir", "1c", 0.5, 0.5, 0.5], ["Ir", "1d", 0, 0, 0.5], ["Ir", "2g", 0, 0.5, 0.8574], ["Ge", "1b", 0.5, 0.5, 0], ["Ge", "2g", 0, 0.5, 0.6296]], "relaxed_in": "r²SCAN", "before_relaxation": {"source": "a calculated one from the Alexandria database", "space_group": "P-4m2", "cell": {"a": 4.143, "c": 10.794}, "sites": [["Y", "2g", 0, 0.5, 0.265], ["Nb", "1a", 0, 0, 0], ["Ir", "1c", 0.5, 0.5, 0.5], ["Ir", "1d", 0, 0, 0.5], ["Ir", "2g", 0, 0.5, 0.8566], ["Ge", "1b", 0.5, 0.5, 0], ["Ge", "2g", 0, 0.5, 0.6297]]}}, "values": {"formation_energy_eV_per_atom": -0.843, "energy_above_hull_meV_per_atom": 56, "cohesive_energy_eV_per_atom": 6.32, "band_gap_eV": 0.0, "states_at_fermi_level_per_eV_per_atom": 0.56, "unenhanced_sommerfeld_coefficient_mJ_per_K2_per_mol_of_atoms": 1.32, "density_g_per_cm3": 11.52, "volume_Å3_per_atom": 18.12, "magnetic_order": "none", "formation_energy_with_spin_orbit_eV_per_atom": -0.835, "band_gap_with_spin_orbit_eV": 0.0, "states_at_fermi_level_with_spin_orbit_per_eV_per_atom": 0.52, "dimensions_of_bonding": 3, "is_polar": false, "nearest_neighbours_Å": {"Ir–Ge": 2.43, "Nb–Ir": 2.56, "Y–Ge": 3.12}, "neighbours": {"Y": "6 Ge (4 at 3.12 and 2 at 3.51 Å), 8 Ir (4 at 3.20 and 4 at 3.24 Å) and 2 Nb at 3.51 Å [1 more Ge at 3.89 Å]", "Nb": "4 Ir at 2.56 Å, 4 Ge at 2.91 Å and 4 Y at 3.51 Å [distorted cuboctahedron]", "Ir1 and Ir2": "4 Ge at 2.48 Å, 4 Ir at 2.91 Å and 4 Y at 3.24 Å", "Ir3": "3 Ge (1 at 2.43 and 2 at 2.56 Å), 2 Nb at 2.56 Å and 4 Y at 3.20 Å", "Ge1": "4 Ir at 2.56 Å, 4 Nb at 2.91 Å and 4 Y at 3.51 Å [distorted cuboctahedron]", "Ge2": "5 Ir (1 at 2.43 and 4 at 2.48 Å) and 4 Y at 3.12 Å"}, "lowest_mixture_of_other_formulas": [{"formula": "YIrGe", "space_group": "Pnma", "share_of_atoms": 0.429, "formation_energy_eV_per_atom": -1.017, "structure_is_from": "the Materials Project"}, {"formula": "Y4Ir7Ge6", "space_group": "Im-3m", "share_of_atoms": 0.243, "formation_energy_eV_per_atom": -0.942, "structure_is_by_analogy": true}, {"formula": "NbIrGe", "space_group": "F-43m", "share_of_atoms": 0.214, "formation_energy_eV_per_atom": -0.727, "structure_is_from": "Alexandria"}, {"formula": "NbIr3", "space_group": "P6_3/mmc", "share_of_atoms": 0.114, "formation_energy_eV_per_atom": -0.687, "structure_is_by_analogy": true}], "energy_above_that_mixture_meV_per_atom": 56}, "notes_on_the_results": {"notes": ["The formation energy is relative to hcp Y (ferromagnetic in r²SCAN, unlike the real metal; the moments lower that metal by about 40 meV per Y atom), bcc Nb, fcc Ir and diamond Ge.", "The NbIr₃ in the mixture lies 9 meV per atom below a measured form, which is in space group Pm-3m (COD 1538111).", "No lower state came from starting with parallel or opposed spins."]}, "run_times": {"relaxation_and_ground_state": ["The learned potential PET-MAD, first guess at the structure, which DFT may not use (10 atoms): 11 s on 4 vCPUs (Intel Xeon).", "r²SCAN single point, 8 runs (10 atoms): from 9 s (200 k-points, light settings) to 23 s (196 k-points, spin-polarised, light settings) on 4 vCPUs (AMD EPYC), summing to 2.1 min.", "r²SCAN single point, 3 runs (20 atoms, spin-polarised, light settings): from 13 s (100 k-points) to 24 s (128 k-points) on 16 vCPUs (AMD EPYC), summing to 54 s.", "r²SCAN relaxation (10 atoms, 200 k-points, 5 steps): 24 s on 4 vCPUs (AMD EPYC).", "r²SCAN single point with band energies (10 atoms, 256 k-points, bands at 126 k-points): 14 s on 16 vCPUs (AMD EPYC).", "r²SCAN single point with density of states (10 atoms, 147 k-points, 1,176-point k-mesh for the density of states): 20 s on 4 vCPUs (AMD EPYC).", "r²SCAN+SOC single point with density of states (10 atoms, 147 k-points, 1,176-point k-mesh for the density of states): 51 s on 16 vCPUs (Intel Xeon).", "Together these used 44 vCPU-minutes."]}}